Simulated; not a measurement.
{"formula": "CaTeO4", "space_group": "P2_1/c", "property": "effective masses", "method": {"name": "r²SCAN without spin–orbit coupling or phonons, as the bare bands' conductivity masses, averaged over each edge's carriers at 300 K", "program": "The DFT code and BoltzTraP2 26.3.1", "known_error": "In our tests against HSE06 with spin–orbit coupling, r²SCAN's mean masses were 8% off for the electrons of 12 semiconductors and 13% off for the holes of nine, which were mostly too light."}, "notes": ["A carrier's mass is the harmonic mean over directions.", "The distance to the next band is the least at one k-point, among the states within 0.1 eV of the edge.", "Coordinates of k are in the reciprocal axes of the conventional cell.", "The remaining notes are on the crystal's structure and ground state.", "The gap in r²SCAN is typically 20 to 30% too narrow, by our tests."], "values": {"electron_mass_mₑ": 0.53, "electron_masses_by_direction_mₑ": {"at 6° from [10−1]": 0.46, "at 3° from [101]": 0.55, "along b": 0.58}, "electron_density_of_states_mass_mₑ": 0.51, "effective_density_of_conduction_states_at_300_K_per_cm3": 9.2e+18, "conduction_bottom_at": "Γ", "distance_to_the_next_conduction_band_eV": 2.69, "hole_mass_mₑ": 1.8, "hole_masses_by_direction_mₑ": {"along c": 1.1, "along b": 1.6, "normal to the bc plane": 7.1}, "hole_density_of_states_mass_mₑ": 2.2, "effective_density_of_valence_states_at_300_K_per_cm3": 8.2e+19, "valence_top_at": "zone-boundary point k = (0.5, 0, 0)", "distance_to_the_next_valence_band_eV": 0.24}, "structure": {"cell": {"a": 5.828, "b": 4.957, "c": 5.563, "beta": 106.06}, "sites": [["Ca", "2a", 0, 0, 0], ["Te", "2d", 0.5, 0, 0.5], ["O", "4e", 0.1986, 0.1478, 0.3987], ["O", "4e", 0.3727, 0.7478, 0.7113]], "relaxed_in": "r²SCAN", "starting_structure": "a calculated one from the Alexandria database"}, "ground_state": {"method": "r²SCAN", "program": "dft", "energy_above_hull_meV_per_atom": 30, "magnetic_order": "none"}, "notes_on_the_results": {"notes": ["The remaining notes are on the crystal's structure and ground state.", "The crystal lies 30 meV per atom above another structure of this formula, one from the Materials Project in space group Pbcn."]}, "run_times": {"this_property": ["r²SCAN single point with band energies (12 atoms, 60 k-points, bands at 102 k-points): 18 s on 4 vCPUs (AMD EPYC).", "r²SCAN single point with band energies, 4 runs (12 atoms, 60 k-points): from 7 s (bands at 259 k-points) to 11 s (bands at 320 k-points) on 16 vCPUs (AMD EPYC), summing to 33 s.", "BoltzTraP2, band interpolation and Boltzmann transport (12 atoms, 3 bands, 555 irreducible k-points): 8 s on 4 vCPUs (AMD EPYC).", "Together these used 11 vCPU-minutes."]}}